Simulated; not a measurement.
{"formula": "AgAsSe2", "space_group": "P4mm", "property": "lattice thermal conductivity", "of": {"temperature_K": 300}, "method": {"name": "harmonic phonons by finite displacements in r²SCAN", "program": "Our DFT code for the forces and phonopy 4.13 for the interpolation, with our own scripts for the force constants and sums", "known_error": "In our tests of r²SCAN, 11 of 136 crystals with a measured structure had an imaginary mode, and in 7 crystals whose lowest mode was at 20i to 73i cm⁻¹, VASP's lay within 9 cm⁻¹ of it."}, "notes": ["The electrons are smeared by 0.15 eV, which weakens any anomaly that comes from the Fermi surface.", "In a metal an imaginary mode can depend on the functional: in our test on a compound without moments, one of about 70i cm⁻¹ in r²SCAN was a real 75 in PBEsol.", "The k-points can move a metal's low modes far: in our tests a denser mesh raised one by half in one metal, and made a large imaginary one real in another.", "The remaining notes are on the crystal's structure and ground state.", "r²SCAN puts Cu's and Ag's filled d levels too high, so such a compound's gap is typically 0.6 to 1.1 eV too narrow, and can close."], "caution": "Some of these results are doubtful; see the notes after them.", "structure": {"cell": {"a": 3.843, "c": 6.132}, "sites": [["Ag", "1a", 0, 0, 0], ["As", "1b", 0.5, 0.5, 0.4937], ["Se", "1a", 0, 0, 0.5668], ["Se", "1b", 0.5, 0.5, 0.1118]], "relaxed_in": "r²SCAN", "starting_structure": "a calculated one from the Alexandria database"}, "values": {"conductivity_W_per_m_K": null}, "ground_state": {"method": "r²SCAN", "program": "our DFT code", "energy_above_hull_meV_per_atom": 43, "magnetic_order": "none"}, "notes_on_the_results": {"notes": ["No conductivity was calculated, since the Boltzmann equation needs every phonon to be real.", "The imaginary modes weren't calculated again with more k-points, although too few can make one where the bands are steep.", "There are imaginary modes at 4 of the 6 wavevectors that were calculated. The lowest calculated mode is 114i cm⁻¹ at Z. It has 51% of its kinetic energy on Se and 49% on As, and moves the atoms mostly perpendicular to c. So the crystal, as calculated, would distort at 0 K, unless zero-point motion prevents it. Heat can make such a structure stable, which harmonic phonons can't show.", "The remaining notes are on the crystal's structure and ground state.", "The crystal lies 43 meV per atom above another structure of this formula, one built by analogy with a form of AgAsS₂, in space group R-3."]}, "run_times": {"this_property": ["Our DFT code, r²SCAN single point (4 atoms, 1,536 k-points): 45 s on 4 vCPUs (Intel Xeon).", "Our DFT code, r²SCAN single point, 26 runs: from 24 s to 78 s (both of those: 8 atoms, 768 k-points) on 16 vCPUs, summing to 20 min.", "phonopy, phonon spectrum and thermal properties from given force constants (4 atoms): 1 s on 4 vCPUs (AMD EPYC).", "phonopy, phonon density of states from given force constants (4 atoms): 2 s on 4 vCPUs (AMD EPYC).", "Together these used 5.4 vCPU-hours."]}}